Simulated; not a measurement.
{"formula": "Fe5CoIr6", "space_group": "C2/m", "property": "electric field gradients and quadrupole couplings", "method": {"name": "r²SCAN", "program": "dft", "known_error": "These runs use the DFT code's usual PAW data, as the ground state did."}, "notes": ["The gradients are for atoms at rest. Vzz is the tensor's principal value of largest size. A coupling is the size of eQVzz/h, for the isotope's tabulated quadrupole moment Q (Stone, IAEA, INDC(NDS)-0833, 2021). A site's number counts its element's sites in the structure's order.", "Spin–orbit coupling is left out, which can move the gradients at and beside Ir. In our tests it moved some heavy elements' by next to nothing, and Bi's in Bi₂Se₃ by over half.", "The gradients are those of the magnetic state, whose order, uneven filling of the orbitals or slight distortion can give a site a gradient or an asymmetry that the structure's symmetry forbids. Where it makes a site's atoms differ, the largest is given. An NQR line leaves out the hyperfine field of that order, which would split it.", "The remaining notes are on the crystal's structure and ground state.", "r²SCAN puts the magnetic metals Cr, Fe and Co too low in energy beside many of their compounds, so one that has been made can seem unstable, most of all where that element is among its competing phases.", "r²SCAN can give a metal moments that are too large, or that the real one lacks, and can choose the wrong order."], "caution": "Some of these results are doubtful; see the notes after them.", "values": {"sites": {"Fe1": {"Vzz_1e21_V_per_m2": -1.06, "asymmetry": 0.05}, "Fe2": {"Vzz_1e21_V_per_m2": -1.35, "asymmetry": 0.03}, "Fe3": {"Vzz_1e21_V_per_m2": -1.13, "asymmetry": 0.0}, "Co": {"Vzz_1e21_V_per_m2": 2.23, "asymmetry": 0.14, "isotope": "59Co", "quadrupole_coupling_size_MHz": 22.7, "highest_NQR_line_MHz": 4.85}, "Ir1": {"Vzz_1e21_V_per_m2": 11.5, "asymmetry": 0.06, "Vzz_axis": "at 43° to its shortest bond (to Co)", "isotope": "191Ir", "quadrupole_coupling_size_MHz": 228, "highest_NQR_line_MHz": 114}, "Ir2": {"Vzz_1e21_V_per_m2": 11.5, "asymmetry": 0.04, "Vzz_axis": "at 45° to its shortest bond (to Fe)", "isotope": "191Ir", "quadrupole_coupling_size_MHz": 227, "highest_NQR_line_MHz": 114}}}, "structure": {"cell": {"a": 13.062, "b": 5.558, "c": 4.413, "beta": 97.33}, "sites": [["Fe", "2a", 0, 0, 0], ["Fe", "4i", 0.1671, 0, 0.6671], ["Fe", "4i", 0.333, 0, 0.3323], ["Co", "2b", 0, 0.5, 0], ["Ir", "4h", 0, 0.2503, 0.5], ["Ir", "8j", 0.1667, 0.2503, 0.1673]], "relaxed_in": "r²SCAN", "starting_structure": "a calculated one from the Alexandria database"}, "ground_state": {"method": "r²SCAN", "program": "dft", "energy_above_hull_meV_per_atom": 35, "magnetic_order": "ferrimagnetic"}, "notes_on_the_results": {"notes": ["By Löwdin's projections in the DFT code, Ir1's d orbitals hold 8.09 electrons, and dxy + dx²−y² − (dxz + dyz)/2 − dz² is −0.09, with z along the axis of Vzz; Ir2's d orbitals hold 8.10 electrons, and dxy + dx²−y² − (dxz + dyz)/2 − dz² is −0.10, with z along the axis of Vzz. These counts move charge from anions to cations, so they compare only between sites with like neighbours, and to about 0.03 electron. A positive imbalance makes Vzz more positive, but uneven p orbitals, which aren't counted, often outweigh it.", "The gradient at Ir1 and Ir2 is less sure than the known error says.", "At Fe1, Fe2, Fe3 and Co, a coarser mesh of k-points may change the gradient by up to a quarter, or by 0.04 × 10²¹ V/m² where it is small."]}, "run_times": {"this_property": ["r²SCAN single point with electric field gradients (12 atoms, 1,152 k-points, spin-polarised): 1.9 min on 16 vCPUs (Intel Xeon).", "r²SCAN single point with electric field gradients on a coarser k-mesh as a check (12 atoms, 540 k-points, spin-polarised): 42 s on 16 vCPUs (Intel Xeon).", "r²SCAN single point (12 atoms, 540 k-points, spin-polarised): 66 s on 16 vCPUs (AMD EPYC).", "Together these used 60 vCPU-minutes."]}}